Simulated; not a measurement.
{"formula": "Ni4Zn9", "space_group": "I-43m", "property": "electric field gradients and quadrupole couplings", "method": {"name": "r²SCAN", "program": "our DFT code", "known_error": "In our tests on 74 crystals, none a known magnet or with a U, 83 quadrupole couplings lay typically 10% from the measured ones, but small ones can be far off, and in four salts with nearly degenerate d orbitals Fe's Mössbauer splittings were mostly 1.6 to 3 times too large."}, "notes": ["The gradients are for atoms at rest. Vzz is the tensor's principal value of largest size. A coupling is the size of eQVzz/h, for the isotope's tabulated quadrupole moment Q (Stone, IAEA, INDC(NDS)-0833, 2021). A site's number counts its element's sites in the structure's order.", "The gradients are those of the magnetic state, whose order, uneven filling of the orbitals or slight distortion can give a site a gradient or an asymmetry that the structure's symmetry forbids. Where it makes a site's atoms differ, the largest is given. An NQR line leaves out the hyperfine field of that order, which would split it."], "caution": "Some of these results are doubtful; see the notes after them.", "structure": {"cell": {"a": 8.74}, "sites": [["Ni", "8c", 0.1007, 0.1007, 0.1007], ["Ni", "8c", 0.3319, 0.3319, 0.3319], ["Zn", "12e", 0.351, 0, 0], ["Zn", "24g", 0.2009, 0.2009, 0.5531]], "relaxed_in": "r²SCAN", "starting_structure": "a guess, made by putting other elements into another crystal's structure, and relaxing or resizing it with learned potentials"}, "values": {"sites": {"Ni1": {"Vzz_1e21_V_per_m2": 1.71, "asymmetry": 0.0, "isotope": "61Ni", "quadrupole_coupling_size_MHz": 6.69, "highest_NQR_line_MHz": 3.34}, "Ni2": {"Vzz_1e21_V_per_m2": -0.52, "asymmetry": 0.0, "isotope": "61Ni", "quadrupole_coupling_size_MHz": 2.06, "highest_NQR_line_MHz": 1.03}, "Zn1": {"Vzz_1e21_V_per_m2": 4.45, "asymmetry": 0.76, "Vzz_axis": "along ⟨110⟩", "isotope": "67Zn", "quadrupole_coupling_size_MHz": 13.1, "highest_NQR_line_MHz": 3.61}, "Zn2": {"Vzz_1e21_V_per_m2": -5.78, "asymmetry": 0.59, "Vzz_axis": "towards a neighbouring Ni", "isotope": "67Zn", "quadrupole_coupling_size_MHz": 17.1, "highest_NQR_line_MHz": 4.83}}}, "ground_state": {"method": "r²SCAN", "program": "our DFT code", "energy_above_hull_meV_per_atom": 68, "magnetic_order": "ferromagnetic", "kind_of_order_is_decided_in_this_method": false}, "notes_on_the_results": {"notes": ["The gradient at Ni1 and Ni2 is less sure than the known error says. In our repeats of gradients over 0.3 × 10²¹ V/m² that passed our other checks, our DFT code's and VASP's sizes differed by over a quarter at 17 of 48 sites of Ni and 12 of 44 of Ir, against 4% of all others.", "At Ni1 and Ni2, a coarser mesh of k-points may change the gradient by up to a quarter, or by 0.04 × 10²¹ V/m² where it is small.", "The remaining notes are on the crystal's structure and ground state.", "The magnetic order is undecided, since the lowest states are too close to rank with confidence. DFT often gives a metal weak moments that the real one lacks, so this one's may not be real."]}, "run_times": {"this_property": ["Our DFT code, r²SCAN single point with electric field gradients, 2 runs (26 atoms, spin-polarised): 1.7 min (6×6×6 k-mesh) and 2.4 min (7×7×7 k-mesh) on 16 vCPUs (Intel Xeon)."]}}